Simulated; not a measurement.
{"formula": "YMgRh4", "space_group": "F-43m", "property": "optical response and colour of a metal", "method": {"name": "r²SCAN", "program": "dft", "known_error": "In our tests on 21 metals, its reflectance near 633 nm missed the measured one by 4 percentage points in the median, but by 19 to 28 in copper, TiN and AuAl₂, and in an earlier test by 38 in VN."}, "notes": ["The spectrum is that of independent particles, without local fields or spin–orbit coupling. The free electrons' damping isn't calculated, but taken as 0.1 eV. The transitions between bands are smeared by 0.1 eV, and their lifetimes, which would smooth peaks and dips, are left out.", "A reflectance is a flat surface's at normal incidence, and the colour is that of its mirror reflection in daylight. They and ε are means over polarisations. The film is free-standing and has that mean ε, and the sunlight is AM1.5G. The sphere is far smaller than the wavelength, and a value for a range is a mean over photon energy.", "The lowest plasmon is taken as the first energy at which ε₁ rises through zero with an ε₂ under 2, or under 5 if that zero is sharp. The strongest peak of energy loss can lie far higher. Over 8 eV ε₁ often grazes zero, so the plasmon can be many eV wide, and another zero could have counted. Its energy hasn't been tested against measurement."], "values": {"unscreened_plasma_energy_of_free_electrons_eV": 4.55, "lowest_plasmon_eV": 9.57, "interband_onset_eV": null, "reflectance_percent": {"450 nm": 66, "550 nm": 65, "633 nm": 68, "650 nm": 68}, "permittivity_at_633_nm": {"ε1": -13, "ε2": 26}, "interband_ε2": {"0.5 eV": 70, "0.75 eV": 72, "1 eV": 71, "1.25 eV": 46, "1.5 eV": 44, "2 eV": 25, "3 eV": 8.8, "5 eV": 8.0}, "plasmonic_quality_−ε1/ε2_at_633_nm": 0.5, "colour_CIELAB": {"L*": 86, "a*": 2, "b*": 2, "C*": 3}, "sunlight_absorbed_by_an_opaque_piece_percent": 30, "daylight_through_a_10_nm_film_percent": 20, "absorption_of_a_small_sphere_in_water_um2_per_um3": {"400 to 700 nm": 16, "700 to 1350 nm": 3.0}, "mean_interband_ε2_from_800_to_2500_nm": 61}, "structure": {"cell": {"a": 7.38}, "sites": [["Y", "4a", 0, 0, 0], ["Mg", "4c", 0.25, 0.25, 0.25], ["Rh", "16e", 0.6245, 0.6245, 0.6245]], "relaxed_in": "r²SCAN", "starting_structure": "a calculated one, made by putting other elements into a structure from the Materials Project or the Crystallography Open Database and relaxing it with the learned potential PET-OMat"}, "ground_state": {"method": "r²SCAN", "program": "dft", "energy_above_hull_meV_per_atom": 1, "magnetic_order": "none"}, "notes_on_the_results": {"notes": ["With the transitions between bands, the lowest plasmon lies at 9.57 eV, where the mean ε₁ rises through zero and ε₂, with the free electrons' part, is 1.1.", "The mean ε₂ of the transitions between bands is already over 1 at 0.3 eV, the lowest energy that is looked at, so no onset is given. A clear window, in which it stays under 1 just above the plasmon, is looked for only where the plasmon lies under 5 eV.", "The absorption of a small sphere of it in water has no strong, clear peak between 0.5 and 5 eV, but rises to 67 μm² per μm³ by 5 eV. The sphere's plasmon needs ε₁ near −3.5 and a small ε₂."]}, "run_times": {"this_property": ["r²SCAN single point with independent-particle optics (6 atoms, 9×9×9 k-mesh, 102 bands, k·p interpolation between the k-points): 37 s on 4 vCPUs (AMD EPYC)."]}}